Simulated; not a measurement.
{"formula": "CsTiPo2", "space_group": "C2/c", "property": "relaxed structure and formation energy", "method": {"name": "r²SCAN+rVV10", "program": "our DFT code", "known_error": "On compounds with a large volume per atom in our tests, it missed measured formation enthalpies by 0.06 eV per atom and volumes by 1.7% on average."}, "notes": ["A learned potential took the relaxation's first steps, and DFT finished it. No distortion of lower symmetry was looked for, except any that an order of spins or orbitals brings, so the crystal may be unstable against one.", "The values with spin–orbit coupling rest on a further run, with no atom moved and the spins started along c. All the others leave it out. In our tests on six compounds, our DFT code and VASP differed by 0.01 eV per atom on average in the coupling's effect on the formation energy.", "The hull is built from a list of measured and predicted phases of these elements, in the same method. Most of those were relaxed by a learned potential and then loosely by DFT, which in a few left the potential's cell as it was.", "In our tests the cohesive energies of 22 transition metals missed by 0.4 eV per atom on average, and a compound carries its elements' errors in proportion.", "Without spin–orbit coupling, which lowers free atoms of Tl, Pb, Bi and Po, the cohesive energy is too high.", "The density takes Po's mass number as 209.", "Our list of phases has no other structure of this formula, so none was compared.", "Nearly all the compounds of Po from which the hull is built are copies of like elements' compounds, so a missing competing phase is likelier than usual.", "Polonium has no stable isotope, so this crystal is radioactive.", "Its gap is called direct or indirect in the zone of the magnetic cell, which is twice as large as the crystal's primitive cell and folds its bands.", "Without a U, the gap in r²SCAN+rVV10 of a compound with moments on an open d shell can be several times too narrow.", "r²SCAN+rVV10 can choose the wrong magnetic order, or give one to a crystal that really has none."], "caution": "Some of these results are doubtful; see the notes after them.", "values": {"formation_energy_eV_per_atom": -0.835, "energy_above_hull_meV_per_atom": 0, "cohesive_energy_eV_per_atom": 3.48, "band_gap_eV": 0.95, "gap_is_direct": false, "least_direct_gap_eV": 1.02, "density_g_per_cm3": 5.82, "volume_Å3_per_atom": 42.7, "magnetic_order": "antiferromagnetic", "kind_of_order_is_decided_in_this_method": true, "net_moment_μB_per_formula_unit": 0.0, "formation_energy_with_spin_orbit_eV_per_atom": -0.746, "band_gap_with_spin_orbit_eV": 0.93, "dimensions_of_bonding": 3, "is_polar": false, "nearest_neighbours_Å": {"Ti–Po": 2.75, "Cs–Po": 3.96}, "neighbours": {"Cs": "8 Po at 3.96 to 4.16 Å", "Ti": "4 Po (2 at 2.75 and 2 at 2.76 Å) and 2 Ti at 3.29 Å", "Po": "2 Ti at 2.75 and 2.76 Å (73° apart), 4 Cs at 3.96 to 4.16 Å and 1 Po at 4.15 Å"}, "lowest_mixture_of_other_formulas": [{"formula": "Cs2TiPo3", "space_group": "Cmcm", "share_of_atoms": 0.6, "formation_energy_eV_per_atom": -0.906, "structure_is_by_analogy": true}, {"formula": "CsTi3Po5", "space_group": "P6/mmm", "share_of_atoms": 0.225, "formation_energy_eV_per_atom": -0.685, "structure_is_by_analogy": true}, {"formula": "CsTi3Po3", "space_group": "P6_3/m", "share_of_atoms": 0.175, "formation_energy_eV_per_atom": -0.707, "structure_is_by_analogy": true}], "energy_above_that_mixture_meV_per_atom": -13}, "structure": {"cell": {"a": 8.25, "b": 13.742, "c": 6.581, "beta": 113.69}, "sites": [["Cs", "4e", 0, 0.1422, 0.25], ["Ti", "4e", 0, 0.5014, 0.25], ["Po", "8f", 0.2062, 0.3858, 0.1062]], "relaxed_in": "r²SCAN+rVV10", "before_relaxation": {"source": "a guess, made by putting other elements into another crystal's structure, with its cell estimated from like compounds, by learned potentials and a fit to DFT's volumes", "space_group": "C2/c", "cell": {"a": 8.447, "b": 13.999, "c": 6.599, "beta": 113.06}, "sites": [["Cs", "4e", 0, 0.1421, 0.25], ["Ti", "4e", 0, 0.5009, 0.25], ["Po", "8f", 0.2049, 0.3905, 0.1037]]}}, "notes_on_the_results": {"notes": ["The formation energy is relative to bcc Cs, ω-Ti (lower in r²SCAN+rVV10 than its usual form) and simple cubic Po.", "The relaxed crystal is itself among the listed phases, one built by analogy with a form of CsTiTe₂.", "Spin–orbit coupling changes the gap by at most a third, and on average narrows the direct gaps by under a third of the least one, so the bands are taken not to be inverted by it. Its band edges weren't searched for again with spin–orbit coupling, so its gap with that may be too wide."]}, "run_times": {"relaxation_and_ground_state": ["The learned potential PET-MAD, first guess at the structure, which DFT may not use (8 atoms): 14 s on 4 vCPUs (AMD EPYC).", "Our DFT code, r²SCAN+rVV10 single point, 8 runs (8 atoms): from 22 s (36 k-points, light settings) to 2.6 min (36 k-points, spin-polarised, light settings) on 4 vCPUs (Intel Xeon), summing to 9.1 min.", "Our DFT code, r²SCAN+rVV10 single point, 9 runs (spin-polarised): from 24 s (16 atoms, 24 k-points, light settings) to 95 s (32 atoms, 16 k-points, light settings) on 16 vCPUs (Intel Xeon), summing to 6.0 min.", "Our DFT code, r²SCAN+rVV10 relaxation, 4 runs (spin-polarised): from 83 s (8 atoms, 120 k-points, 2 steps) to 6.2 min (8 atoms, 63 k-points, 19 steps) on 16 vCPUs (Intel Xeon), summing to 14 min.", "Our DFT code, r²SCAN+rVV10 single point with band energies, 3 runs (16 atoms, spin-polarised): from 65 s (18 k-points, bands at 15 k-points) to 6.2 min (64 k-points, bands at 108 k-points) on 16 vCPUs (Intel Xeon), summing to 9.2 min.", "Our DFT code, r²SCAN+rVV10+SOC single point with band energies (16 atoms, 18 k-points, bands at 15 k-points): 7.3 min on 16 vCPUs (Intel Xeon).", "Together these used 10 vCPU-hours."]}}